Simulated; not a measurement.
{"formula": "CaPt4In6", "space_group": "I-42m", "property": "optical response and colour of a metal", "method": {"name": "r²SCAN", "program": "dft", "known_error": "In our tests on 21 metals, its reflectance near 633 nm missed the measured one by 4 percentage points in the median, but by 19 to 28 in copper, TiN and AuAl₂, and in an earlier test by 38 in VN."}, "notes": ["The spectrum is that of independent particles, without local fields or spin–orbit coupling. The free electrons' damping isn't calculated, but taken as 0.1 eV. The transitions between bands are smeared by 0.1 eV, and their lifetimes, which would smooth peaks and dips, are left out.", "A reflectance is a flat surface's at normal incidence, and the colour is that of its mirror reflection in daylight. They and ε are means over polarisations. The film is free-standing and has that mean ε, and the sunlight is AM1.5G. The sphere is far smaller than the wavelength, and a value for a range is a mean over photon energy.", "The lowest plasmon is taken as the first energy at which ε₁ rises through zero with an ε₂ under 2, or under 5 if that zero is sharp. The strongest peak of energy loss can lie far higher. Over 8 eV ε₁ often grazes zero, so the plasmon can be many eV wide, and another zero could have counted. Its energy hasn't been tested against measurement."], "structure": {"cell": {"a": 7.002, "c": 9.967}, "sites": [["Ca", "2a", 0, 0, 0], ["Pt", "8i", 0.1795, 0.1795, 0.4251], ["In", "4c", 0, 0.5, 0], ["In", "8i", 0.1704, 0.1704, 0.7068]], "relaxed_in": "r²SCAN", "starting_structure": "a calculated one from the Alexandria database"}, "values": {"unscreened_plasma_energy_of_free_electrons_eV": 2.83, "polarisation_of_plasmon_and_onset": "none, as they are those of the mean ε", "lowest_plasmon_eV": 11.56, "interband_onset_eV": null, "reflectance_percent": {"450 nm": 59, "550 nm": 52, "633 nm": 46, "650 nm": 46}, "permittivity_at_633_nm": {"ε1": 15, "ε2": 17}, "interband_ε2": {"0.5 eV": 18, "0.75 eV": 12, "1 eV": 9.8, "1.25 eV": 12, "1.5 eV": 18, "2 eV": 17, "3 eV": 20, "5 eV": 6.2}, "colour_CIELAB": {"L*": 77, "a*": -4, "b*": -6, "C*": 7}, "sunlight_absorbed_by_an_opaque_piece_percent": 51, "daylight_through_a_10_nm_film_percent": 18, "width_of_hyperbolic_range_eV": 0.0, "absorption_of_a_small_sphere_in_water_um2_per_um3": {"400 to 700 nm": 9.3, "700 to 1350 nm": 4.0}, "mean_interband_ε2_from_800_to_2500_nm": 13}, "ground_state": {"method": "r²SCAN", "program": "dft", "energy_above_hull_meV_per_atom": 25, "magnetic_order": "none"}, "notes_on_the_results": {"notes": ["The free electrons' plasma energy is 2.83 eV (2.8 across c and 2.9 along c). The mean ε₁ first rises through zero at 0.73 eV, but with an ε₂ of 15 that is too damped to count as a plasmon. The lowest zero that is sharp, or has little loss, is the plasmon at 11.56 eV.", "Up to 8 eV, the mean ε₂ of the transitions between bands has a local peak of 31 at 2.5 eV. It is already over 1 at 0.3 eV, the lowest energy that is looked at, so no onset is given. A clear window, in which it stays under 1 just above the plasmon, is looked for only where the plasmon lies under 5 eV.", "At 633 nm, depending on the polarisation, it reflects 48% across c and 43% along c, a contrast of 4 points by the unrounded values.", "Between 0.5 and 5 eV, a small sphere of it in water absorbs with its most prominent peak at 0.77 eV, where its cross-section for each volume is 5.1 μm² per μm³ and ε is −0.21 + 13i for the polarisation that absorbs most. By 5 eV that cross-section has risen further, to 82. The sphere's plasmon needs ε₁ near −3.5 and a small ε₂.", "From 2.55 eV to 2.68 eV, ε₁ is negative for one polarisation and positive for another, and that is the widest of several such stretches. But to count as hyperbolic it has to be larger in size than ε₂ in both, and no such range is 0.05 eV wide. Within that stretch it comes nearest at 2.62 eV, where ε is −1.6 + 25i across c and 2.3 + 34i along c."]}, "run_times": {"this_property": ["r²SCAN single point with independent-particle optics (11 atoms, 6×6×6 k-mesh, 176 bands, k·p interpolation between the k-points): 2.2 min on 4 vCPUs (AMD EPYC)."]}}